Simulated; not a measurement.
{"reaction": "GaF3(PH3) → GaF3 + PH3", "what": "Loss of PH3 from trifluoro(phosphine)gallium as a neutral molecule, in the gas", "ligands": {"PH3": "phosphine"}, "about": "Each species is calculated as one uncharged molecule in vacuum, in its lowest form found, whatever its form in a real solid, liquid or vapour. Molecules are chosen to fill series, and some have never been made.", "series": ["Loss of PH3 from MF3(PH3) as a neutral molecule, in the gas", "Loss of L from GaF3L as a neutral molecule, in the gas", "Loss of PH3 from Ga(PH3)Z3 as a neutral molecule, in the gas"], "method": {"program": "The DFT code, in Gaussian basis sets, with all electrons and scalar relativity (X2C).", "structures": "Shapes, conformers and spins were searched with the learned potential OrbMol-v2. The lowest few of each spin were then relaxed in PBE0-D3(BJ), which also gave the harmonic vibrations. That used x2c-TZVPPall on C and H, and the energies' basis on other atoms.", "energies": "Single points on those structures, each with a search for lower electronic states, in x2c-TZVPPall (quadruple zeta from K on) with added diffuse functions, and with no counterpoise correction. Open shells are unrestricted, and so is a singlet where that lowers it. Each species has the spin that is lowest in ωB97M-V, which is the main method. ωB97M(2) is a double hybrid.", "CCSD(T)": "On restricted Hartree–Fock orbitals, in x2c-TZVPPall, plus MP2's change on going to x2c-QZVPPall with added diffuse functions. Hf to Hg instead have cc-pwCVTZ-PP and cc-pwCVQZ-PP, with core potentials. The valence is correlated, with any shells just under it, and the rest is frozen. It isn't extrapolated to a complete basis.", "thermal_terms": "An ideal gas at 1 bar, of rigid rotors with PBE0-D3(BJ)'s unscaled harmonic vibrations. The entropy of modes under about 100 cm⁻¹ is damped by Grimme's formula. Only one conformer counts, so entropies and free energies of floppy molecules are rough. All the methods share these terms, and the spin–orbit shift.", "charges_and_bond_orders": "Intrinsic charges and spin populations come from the DFT code's own form of intrinsic atomic orbitals, and bond orders are Wiberg–Mayer indices in similar orbitals.", "spin_orbit_coupling": "Only degenerate radicals' first-order lowering is counted, from their PBE0 orbitals, or for a free atom from the DFT code's built-in PBE atom."}, "check_against_measurements": "On 25 measured binding enthalpies of neutral ligands (mostly CO on transition metals, and amines and ethers on group 13), ωB97M-V is off by a mean of 13 kJ/mol (12%), and misses the marks that were set beforehand. Its changes between like molecules are 52% off, and 23 of the 27 clear ones have the right sign. The other methods' mean errors are PBE0-D3(BJ) 14% (a miss), r²SCAN-D4 17% (a miss), ωB97M(2) 27% (a miss), CCSD(T) 9.9% on 18. CCSD(T)'s leaves out 2 cases with a free Cu atom or opposed spins, withheld by a rule made after this check showed that such values can be far off.", "check_of_the_search": "Of 139 random reactions that were searched again, with 2.5 times the effort and other random starts, 0 of 263 species and 2 of 32 saddles came out over 4 kJ/mol lower. The largest fall in a barrier was 41 kJ/mol (13%). The reaction enthalpies moved by a mean of 0.1 kJ/mol (0.04%). That leaves out 1 whose repeat hadn't ended.", "products_less_reactants": {"enthalpy_at_298_K_kJ_per_mol": {"ωB97M-V": 81.2, "PBE0-D3(BJ)": 88.1, "r²SCAN-D4": 90.3, "ωB97M(2)": 83.7, "CCSD(T)": 83.7}, "agreement": "The 5 values agree on its sign. They span 9 kJ/mol, or 11% of ωB97M-V's.", "its_parts_kJ_per_mol": {"ωB97M-V electronic energy": 88.4, "spin–orbit shift": 0.0, "PBE0-D3(BJ) zero-point energy": -7.6, "heating to 298 K": 0.5}, "PBE0-D3(BJ)_entropy_at_298_K_J_per_mol_K": 131, "ωB97M-V_Gibbs_energy_at_1_bar_kJ_per_mol": {"298 K": 42, "500 K": 14, "700 K": -14}, "D3(BJ)_dispersion's_part_of_PBE0's_value_kJ_per_mol": 6.7}, "the_broken_bond_in_PBE0-D3(BJ)": {"ligand": "PH3", "distances_Å": {"Ga–P": 2.476}, "bond_order": 0.55, "relaxed_force_constant_N_per_m": 75, "ligand's_intrinsic_charge_e": 0.37, "ligand's_Bader_charge_e": 0.23, "electronic_energy_to_part_the_unrelaxed_fragments_kJ_per_mol": 130, "their_relaxation_afterwards_kJ_per_mol": {"the rest": -24, "the ligand": -10}}, "ceilings_on_the_rate": {"method": "A rough ceiling, as no path was searched: the equilibrium constant, times the rate at which the two products would rejoin if every collision of hard spheres 5 Å across did so, and at most kT/h. A barrier to rejoining, a change of spin or the need to line up makes the real rate lower, perhaps by powers of ten. It's the forward rate alone, in the high-pressure limit, so a small molecule at a reactor's pressure can be far slower, and a surface far faster. The rates aren't checked against measurements, and an error of 10 kJ/mol changes one 8-fold at 300 °C. The methods share their entropies, whose error can be tenfold too, and isn't in the spread.", "200 °C": {"log10_of_the_rate_per_s": {"ωB97M-V": 7.9, "PBE0-D3(BJ)": 7.2, "r²SCAN-D4": 6.9, "ωB97M(2)": 7.6, "CCSD(T)": 7.6}, "spread_across_methods_in_powers_of_ten": 1.0, "in_ωB97M-V": {"set_by": "the products' parting", "ΔH_kJ_per_mol": 79, "log10_of_the_prefactor_of_exp(−ΔH/RT)_per_s": 16.6}}, "300 °C": {"log10_of_the_rate_per_s": {"ωB97M-V": 9.5, "PBE0-D3(BJ)": 8.8, "r²SCAN-D4": 8.6, "ωB97M(2)": 9.2, "CCSD(T)": 9.2}, "spread_across_methods_in_powers_of_ten": 0.8, "in_ωB97M-V": {"set_by": "the products' parting", "ΔH_kJ_per_mol": 77, "log10_of_the_prefactor_of_exp(−ΔH/RT)_per_s": 16.5}}, "400 °C": {"log10_of_the_rate_per_s": {"ωB97M-V": 10.6, "PBE0-D3(BJ)": 10.0, "r²SCAN-D4": 9.9, "ωB97M(2)": 10.4, "CCSD(T)": 10.4}, "spread_across_methods_in_powers_of_ten": 0.7, "in_ωB97M-V": {"set_by": "the products' parting", "ΔH_kJ_per_mol": 76, "log10_of_the_prefactor_of_exp(−ΔH/RT)_per_s": 16.4}}}, "species": [{"species": "GaF3(PH3)", "name": "trifluoro(phosphine)gallium", "formula": "H3F3GaP", "spin": "singlet", "starts_relaxed": {"by the learned potential": 32, "by DFT, until clearly higher": 4}, "in_PBE0-D3(BJ)": {"bonds_to_the_centre": [{"ligand": "F", "count": 3, "distances_Å": {"Ga–F": 1.746}, "bond_order": 0.66, "relaxed_force_constant_N_per_m": 389, "ligand's_intrinsic_charge_e": -0.58}, {"ligand": "PH3", "count": 1, "distances_Å": {"Ga–P": 2.476}, "bond_order": 0.55, "relaxed_force_constant_N_per_m": 75, "ligand's_intrinsic_charge_e": 0.37}], "angles_degrees": {"F–Ga–F": [117], "F–Ga–P": [100]}, "centre's_charge_e": {"intrinsic": 1.36, "Bader": 1.98}, "dipole_moment_D": 6.4, "highest_filled_level_eV": -9.82, "orbital_gap_eV": 8.6, "zero_point_energy_kJ_per_mol": 87.0, "entropy_at_298_K_J_per_mol_K": 372, "strongest_harmonic_infrared_bands_[cm⁻¹,km/mol]": [[200, 70], [237, 58], [635, 37], [699, 212], [973, 39]], "atoms_Å": "Ga 0.000 0.000 0.000; F -0.432 1.431 -0.903; F -1.308 -0.905 0.721; F 1.508 0.045 0.878; P 0.617 -1.520 -1.854; H -0.370 -1.789 -2.817; H 1.011 -2.824 -1.510; H 1.688 -1.130 -2.676"}}, {"species": "GaF3", "name": "gallium trifluoride", "formula": "F3Ga", "spin": "singlet", "starts_relaxed": {"by the learned potential": 16, "by DFT, until clearly higher": 3}, "in_PBE0-D3(BJ)": {"bonds_to_the_centre": [{"ligand": "F", "count": 3, "distances_Å": {"Ga–F": 1.715}, "bond_order": 0.74, "relaxed_force_constant_N_per_m": 473, "ligand's_intrinsic_charge_e": -0.54}], "angles_degrees": {"F–Ga–F": [120]}, "centre's_charge_e": {"intrinsic": 1.61, "Bader": 2.08}, "dipole_moment_D": 0.01, "highest_filled_level_eV": -11.87, "orbital_gap_eV": 9.35, "zero_point_energy_kJ_per_mol": 16.5, "entropy_at_298_K_J_per_mol_K": 292, "strongest_harmonic_infrared_bands_[cm⁻¹,km/mol]": [[185, 59], [200, 58], [757, 224]], "atoms_Å": "Ga 0.000 0.000 0.000; F 0.340 1.024 -1.333; F 1.216 -0.320 1.166; F -1.557 -0.701 0.165"}}, {"species": "PH3", "name": "phosphine", "formula": "H3P", "smiles": "P", "spin": "singlet"}], "run_times": ["search over shapes, conformers and spins, with the learned potential OrbMol-v2, 3 runs (4 to 8 atoms): 8 to 41 s each on 4 vCPUs (AMD EPYC).", "PBE0-D3(BJ) relaxations and vibrations, in the DFT code, 3 runs (4 to 8 atoms): 8 to 290 s each on 4 vCPUs (AMD EPYC).", "single points in four functionals, with PBE0's charges and bond orders, in the DFT code, 3 runs (4 to 8 atoms): 8 to 76 s each on 4 vCPUs (AMD EPYC).", "CCSD(T) in a triple-zeta basis, and MP2 in a quadruple-zeta one, in the DFT code, 2 runs (4 to 8 atoms): 7 to 37 s each on 8 vCPUs (AMD EPYC).", "CCSD(T) in a triple-zeta basis, and MP2 in a quadruple-zeta one, in the DFT code (4 atoms): 4 s on 4 vCPUs (AMD EPYC).", "PBE0-D3(BJ) single points of the two unrelaxed fragments, in the DFT code (4 atoms): 10 s on 4 vCPUs (AMD EPYC)."]}